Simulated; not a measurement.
{"formula": "PbSe", "space_group": "Fm-3m", "property": "the band gap in LAK, TASK, mTASK or HLE17, semilocal stand-ins for a hybrid", "method": {"name": "a meta-GGA made for gaps, starting from the crystal as relaxed in r²SCAN+rVV10", "program": "VASP 6.6.1", "settings": {"functional": "HLE17"}, "run_in": "HLE17", "in_general": "Each meta-GGA is self-consistent on the ground state's structure and magnetic order, without spin–orbit coupling. In our tests against measured gaps, mean errors for s–p semiconductors and wide-gap insulators were: TASK +0.1 and −0.5 eV, mTASK +0.4 and +0.5, LAK −0.2 and −2.4, HLE17 −0.3 and −1.7, and r²SCAN −0.6 and −2.5. All were low for oxides with empty d shells, and TASK averaged −0.7 in oxides and fluorides. VASP gives the levels, and our own scripts find the band edges. Any check in GPAW calls Libxc through a wrapper of our own for LAK and HLE17, and makes some of its PAW files afresh.", "caveats": ["HLE17's authors scaled its exchange and correlation empirically, partly to match semiconductors' measured band gaps, and this crystal may have been among those used."]}, "values": {"band_gap_in_HLE17_in_eV": 1.08, "excess_of_the_least_direct_gap_over_the_band_gap_in_HLE17_in_eV": 0}, "structure": {"cell": {"a": 6.14}, "sites": [["Pb", "4a", 0, 0, 0], ["Se", "4b", 0.5, 0.5, 0.5]], "relaxed_in": "r²SCAN+rVV10", "starting_structure": "a measured one from the Crystallography Open Database"}, "notes_on_the_results": {"notes": ["Band gap in HLE17, by VASP, on the structure that r²SCAN+rVV10 gave: 1.08 eV, direct, at L.", "Band gap in r²SCAN+rVV10 itself, by our DFT code in the ground state: 0.57 eV, direct, at L."]}, "run_times": {"this_calculation": ["VASP, HLE17 ground state and band-edge search (2 atoms, 7×7×7 k-mesh): 42 s on 16 vCPUs (AMD EPYC)."]}}